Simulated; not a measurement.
{"formula": "CaZn7Al5", "space_group": "Imm2", "property": "relaxed structure and formation energy", "method": {"name": "r²SCAN", "program": "dft", "known_error": "On alloys and other crystals with few anions or none in our tests, it missed measured formation enthalpies by 0.05 eV per atom and volumes by 1.5% on average. Its competing phases and elements may have used any of our builds. Put on one zero, their energies agreed within 0.13 meV per atom in nine of ten, but about one magnetic run in fifty ended in another state."}, "notes": ["A learned potential took the relaxation's first steps, and DFT finished it. No distortion of lower symmetry was looked for, except any that an order of spins or orbitals brings, so the crystal may be unstable against one.", "The hull is built from a list of measured and predicted phases of these elements, in the same method. Most of those were relaxed by a learned potential and then loosely by DFT, which in a few left the potential's cell as it was.", "The states at the Fermi level are averaged over about 0.1 eV.", "A label such as Zn1 counts that element's sites, in the structure's order.", "The formation energy is relative to fcc Ca, hcp Zn and fcc Al.", "Our list of phases has no other structure of this formula, so none was compared."], "values": {"formation_energy_eV_per_atom": -0.089, "energy_above_hull_meV_per_atom": 77, "cohesive_energy_eV_per_atom": 2.42, "band_gap_eV": 0.0, "states_at_fermi_level_per_eV_per_atom": 0.29, "unenhanced_sommerfeld_coefficient_mJ_per_K2_per_mol_of_atoms": 0.67, "density_g_per_cm3": 4.89, "volume_Å3_per_atom": 16.51, "magnetic_order": "none", "dimensions_of_bonding": 3, "is_polar": true, "nearest_neighbours_Å": {"Zn–Zn": 2.57, "Zn–Al": 2.59, "Al–Al": 2.66, "Ca–Zn": 3.05}, "neighbours": {"Ca": "10 Zn at 3.05 to 3.41 Å and 10 Al (6 at 3.39 and 4 at 3.42 Å)", "Zn1": "3 Zn (1 at 2.57 and 2 at 2.78 Å), 6 Al (4 at 2.79 and 2 at 2.99 Å) and 1 Ca at 3.05 Å", "Zn2": "5 Zn (1 at 2.57, 2 at 2.75 and 2 at 3.03 Å), 4 Al at 2.74 Å and 1 Ca at 3.11 Å", "Zn3": "4 Al at 2.59 Å, 6 Zn (2 at 2.74, 2 at 2.81 and 2 at 3.03 Å) and 2 Ca at 3.36 Å", "Zn4": "5 Al (2 at 2.59, 2 at 2.60 and 1 at 2.78 Å), 5 Zn at 2.74 to 3.01 Å and 2 Ca at 3.41 Å [distorted icosahedron]", "Zn5": "4 Zn (1 at 2.58, 1 at 2.81 and 2 at 3.01 Å), 5 Al (1 at 2.71, 2 at 2.73 and 2 at 2.76 Å) and 1 Ca at 3.14 Å", "Al1": "4 Al at 2.66 Å, 6 Zn (2 at 2.71, 2 at 2.78 and 2 at 2.99 Å) and 2 Ca at 3.39 Å", "Al2": "7 Zn at 2.59 to 2.79 Å, 3 Al (1 at 2.66, 1 at 2.76 and 1 at 2.80 Å) and 2 Ca at 3.39 and 3.42 Å [icosahedron]"}, "lowest_mixture_of_other_formulas": [{"formula": "Ca4Zn51", "space_group": "R-3", "share_of_atoms": 0.492, "formation_energy_eV_per_atom": -0.196, "structure_is_from": "the Materials Project"}, {"formula": "Al", "share_of_atoms": 0.302}, {"formula": "CaZn2Al2", "space_group": "I4/mmm", "share_of_atoms": 0.206, "formation_energy_eV_per_atom": -0.338, "structure_is_from": "the Materials Project"}], "energy_above_that_mixture_meV_per_atom": 77}, "structure": {"cell": {"a": 5.553, "b": 8.857, "c": 8.73}, "sites": [["Ca", "2a", 0, 0, 0], ["Zn", "2a", 0, 0, 0.3497], ["Zn", "2a", 0, 0, 0.6437], ["Zn", "2b", 0, 0.5, 0.2833], ["Zn", "4d", 0, 0.2764, 0.4994], ["Zn", "4d", 0, 0.3543, 0.9967], ["Al", "2b", 0, 0.5, 0.7232], ["Al", "8e", 0.2483, 0.255, 0.2478]], "relaxed_in": "r²SCAN", "before_relaxation": {"source": "a calculated one from the Alexandria database", "space_group": "Imm2", "cell": {"a": 5.571, "b": 9.013, "c": 8.877}, "sites": [["Ca", "2a", 0, 0, 0], ["Zn", "2a", 0, 0, 0.3504], ["Zn", "2a", 0, 0, 0.6438], ["Zn", "2b", 0, 0.5, 0.2835], ["Zn", "4d", 0, 0.2824, 0.499], ["Zn", "4d", 0, 0.3538, 0.9966], ["Al", "2b", 0, 0.5, 0.7228], ["Al", "8e", 0.2484, 0.2543, 0.2474]]}}, "notes_on_the_results": {"notes": ["No lower state came from starting with parallel spins."]}, "run_times": {"relaxation_and_ground_state": ["The learned potential PET-MAD, first guess at the structure, which DFT may not use (13 atoms): 14 s on 4 vCPUs (AMD EPYC).", "r²SCAN single point, 4 runs (13 atoms): from 15 s (45 k-points, spin-polarised) to 47 s (160 k-points, spin-polarised, light settings) on 4 vCPUs, summing to 2.0 min.", "r²SCAN single point (13 atoms, 384 k-points): 10 s on 16 vCPUs (AMD EPYC).", "r²SCAN relaxation, 2 runs (13 atoms, 4 steps): 13 s (180 k-points) and 14 s (384 k-points) on 16 vCPUs.", "r²SCAN single point with band energies (13 atoms, 256 k-points, bands at 195 k-points): 17 s on 16 vCPUs (AMD EPYC).", "Together these used 23 vCPU-minutes."]}}